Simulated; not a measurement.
{"property": "capture of carriers at a defect's level", "host": "monoclinic HfO₂", "formula": "HfO2", "space_group": "P2_1/c", "defect": "an interstitial N", "symbol": "N_i", "level": "(-2/-3)", "series": ["Capture at the levels of N_i in monoclinic HfO₂", "Capture at the (-2/-3) level of N_i in monoclinic HfO₂, alone and with a neighbouring defect", "Capture at the (-2/-3) level of interstitials in monoclinic HfO₂", "Capture at the (-2/-3) level of interstitial N, in several hosts"], "method": "Every value is calculated by DFT, and not measured, in our plane-wave PAW DFT code. Each is under its method's name: the screened hybrid HSE06; DD-r²SCAN, which is r²SCAN with a share of 1/ε∞ = 0.22 of unscreened exact exchange; the middle-range hybrid HISS; or plain r²SCAN, whose gap is too narrow. The cell has 144 sites, on r²SCAN's lattice, with one mean-value k-point and smooth cutoffs centred on 510 eV (HSE06 and HISS) and 540 eV (DD-r²SCAN and r²SCAN). Each charge's start came from a search of many sites, shapes and spins in r²SCAN and HSE06, on an earlier build. HSE06 relaxed those starts. To find two states that a downhill path joins, one charge's structure is then given the other charge and relaxed. Each method relaxed both states at those spins, and followed each along the line through the minima, with closed shells kept unpolarised. Lower electronic states were searched for at both minima's structures, and not at the other points. The points take a looser SCF tolerance than the default, which moved a test's energy by under 0.2 meV. Where the carrier leaves its orbital on the defect, the difference of the two curves is extended as a straight line. Levels have Kumagai and Oba's correction (Phys. Rev. B 89, 195205), and count from that method's own band edges. The ions beyond the cell are added, as a second vibration that a point charge displaces, to the relaxation energies, Huang–Rhys factors, light, barriers and cross-sections. Cross-sections follow Alkauskas, Yan and Van de Walle (Phys. Rev. B 90, 075202), on each method's anharmonic curves. All take HSE06's electron–phonon coupling with the bands within 26 meV of the edge, uncorrected for the cell's charge, and a point charge's Sommerfeld factor at HSE06's harmonic mean mass. That analysis is by our own code. There is no spin–orbit coupling, dispersion term, vibrational entropy or narrowing of the gap by vibrations.", "lab_check": {"result": "This kind missed most of the marks that were set before it was compared with measurements. Only its levels passed. The figures are HSE06's, mostly for Si, Ge and GaN, and no gate oxide or silicon nitride was checked.", "levels": "Passed in HSE06 and DD-r²SCAN, and missed in the other two. 55 of 57 were found, and missed by 0.13 eV on average (10% of the gap), and by up to 0.67. DD-r²SCAN's missed by 0.13, HISS's by 0.18 and r²SCAN's by 0.28. Differences within a host missed by 0.14 eV, which is 90% of their mean size, though those over 0.2 eV had the right sign in 93% of pairs. The only three in oxides (Ga₂O₃ and ZnO) were all about 0.4 eV too shallow (34 to 71% of their depth). HSE06's gaps of GaN and AlN are 8% too narrow, and the other hybrids' 5 to 16% too wide. Oxides' gaps may be further off.", "relaxation_energies": "Missed. 20 were too large by 0.17 eV on average (53% of the measured mean), as an offset and not a factor, and the other hybrids' were larger still. In GaN about 0.07 eV of that comes from how the measured ones are defined. Changes within a host were good to 28%, and those over 0.1 eV had the right sign in 96% of pairs. Ten phonon energies were 37% too low, largely as they leave out the ions beyond the cell.", "light": "Missed. All 16 energies were too low, by 0.45 eV on average (17%; DD-r²SCAN's missed by 12% and HISS's by 11%) and by up to 1.3 in ZnO, though changes over 0.2 eV within a host all had the right sign. Ten widths in GaN were within 11% on average, but their order was unreliable.", "cross_sections": "Missed badly. 30 of 44 got a value. The 16 that release under three times their relaxation energy were off by a median factor of 10, and by up to 10⁵. The other 14 were off by a median factor of about 6,000, and by up to 10¹⁰ or more, nearly all too low, as were all 7 at attractive centres.", "barriers": "Missed. The cross-sections' own had a value for only 11, which missed by 0.02 eV on average, or as much as their size. Of the 16 classical barriers on the curves, 8 were under 0.1 eV, and the rest were 0.12 to 2.3 eV. So a high barrier or a small cross-section here doesn't show that the real capture is slow."}, "known_error": "A random sample, of 69 levels of 25 defects, was repeated in HSE06 in a cell about twice as large, at one k-point. In gaps over 2 eV the levels moved by 0.3% of the gap on average, the relaxation energies by 1.5% of their mean and the barriers by 5% of theirs. In narrower gaps those were 1.3%, 7% and 27%, the last mostly in a few cases. Cross-sections typically moved under twofold, but at worst by over 10⁵ (in Ge). By the later, fuller set of those repeats, about one in nine distances between the minima, and one in seven Huang–Rhys factors, moved by 10% or more. Searching 26 crossings in all coordinates changed their barriers by about 20% of their mean, and lowered 5 by over 0.1 eV. In a small cell, VASP's HSE06 repeated 172 sums of the two relaxation energies to 0.3% of their mean in the wider gaps, and to 0.5% in the narrower. In one more it ended in another electronic state, and was 55% higher. A barrier that rests on an extended curve is rough. Searching 61 defects again, with three times the random moves, found a lower state at 7 of their 183 stable charges (4%).", "definitions": "Q is the mass-weighted distance along the straight line from the higher charge's minimum (x = 0) to the lower's (x = 1). A charge's relaxation energy is its energy at the other's structure above its own minimum. Its phonon energy is from the cell's curvature along Q about that minimum, and its Huang–Rhys factor counts the phonons in its relaxation. A barrier on the curves is the least classical energy at which the two states meet, with the carrier at its band's edge. Tunnelling or a crossing off the line can make a real activation energy far lower, and a repulsive centre's field adds to it. Marcus's is (released − λ)²/4λ, for the mean relaxation energy λ, where the two are within twofold. A capture is inverted if it releases more than the final charge's relaxation energy. Light's energies are vertical ones, between the level and that band's edge. They're given where they lie in the gap and both charges keep the carrier on the defect, and don't show that it glows. A width is at half height, for a Gaussian. It takes one vibration along the line for all those in the cell, and so is narrower than they would give wherever soft and stiff ones both take part. A cross-section is for direct capture by many phonons alone, into one final structure, and is the coefficient over √(3kT/m), with the density-of-states mass. It leaves out capture through excited or hydrogen-like states, other vibrations, Auger capture and light, so a real one can be far larger. The carrier is taken to be in its band, though many oxides trap holes by themselves. A host's atom between the sites, with an empty site beside it, has sometimes just swung aside by about 1 Å, with its bonds whole. A small v is a vacancy.", "notes_with_values_in_HSE06_unless_they_name_another_method": ["In this host HSE06 traps a hole with no defect, about 0.11 eV from its band's edge. So a defect binds one only by as much as its level is deeper than that.", "Some of these results are doubtful; see the notes after them."], "band_gap_eV": {"HSE06": 5.72, "DD-r²SCAN": 6.58, "HISS": 6.58, "r²SCAN": 4.59}, "level_above_valence_band_eV": {"HSE06": 3.06, "DD-r²SCAN": 3.6, "HISS": 3.74, "r²SCAN": 2.35}, "distance_between_the_minima_u½Å": {"HSE06": 7.46, "DD-r²SCAN": 7.49, "HISS": 7.49, "r²SCAN": 7.42}, "longest_move_of_an_atom_Å": {"HSE06": 0.46, "DD-r²SCAN": 0.46, "HISS": 0.46, "r²SCAN": 0.46}, "part_of_each_relaxation_energy_from_ions_beyond_the_cell_eV": 0.28, "states": [{"charge": -2, "net_spin_μB": 1, "structure_in_HSE06": "One O lies between the sites, with 3 Hf at 2.13 to 2.24 Å, 1 N at 2.16 Å and 5 O at 2.43 to 2.76 Å. One N lies 0.82 Å from a 3-fold site of O, with 4 Hf at 2.08 to 2.93 Å and 6 O at 2.16 to 2.70 Å. Those two atoms are 2.16 Å apart.", "relaxation_energy_eV": {"HSE06": 1.79, "DD-r²SCAN": 1.89, "HISS": 1.99, "r²SCAN": 1.58}, "phonon_energy_meV": {"HSE06": 20, "DD-r²SCAN": 20, "HISS": 21, "r²SCAN": 20}, "Huang_Rhys_factor": {"HSE06": 79.0, "DD-r²SCAN": 82.0, "HISS": 86.0, "r²SCAN": 70.0}}, {"charge": -3, "net_spin_μB": 0, "structure_in_HSE06": "One O lies between the sites, with 3 Hf at 2.06 to 2.23 Å, 4 O at 2.40 to 2.59 Å and 1 N at 2.46 Å. One N lies between the sites, with 4 Hf at 2.11 to 2.18 Å and 5 O at 2.44 to 2.71 Å. A 3-fold site of O is empty, 1.37 Å from the O and 1.13 Å from the N. Those two atoms are 2.46 Å apart.", "relaxation_energy_eV": {"HSE06": 1.85, "DD-r²SCAN": 1.88, "HISS": 1.95, "r²SCAN": 1.73}, "phonon_energy_meV": {"HSE06": 21, "DD-r²SCAN": 21, "HISS": 22, "r²SCAN": 21}, "Huang_Rhys_factor": {"HSE06": 77.0, "DD-r²SCAN": 77.0, "HISS": 79.0, "r²SCAN": 72.0}}], "electron_capture": {"reaction": "N_i(-2) + e⁻ → N_i(-3)", "centre": "repulsive", "energy_released_eV": {"HSE06": 2.66, "DD-r²SCAN": 2.98, "HISS": 2.84, "r²SCAN": 2.24}, "barrier_on_the_curves_eV": {"r²SCAN": 0.08}, "Marcus's_barrier_eV": {"HSE06": 0.1, "DD-r²SCAN": 0.16, "HISS": 0.1, "r²SCAN": 0.05}, "emitted_light_eV": {"HSE06": 0.8, "DD-r²SCAN": 1.1, "HISS": 0.89, "r²SCAN": 0.51}, "its_width_at_0_K_eV": {"HSE06": 0.46, "DD-r²SCAN": 0.46, "HISS": 0.47}, "absorbed_light_that_frees_the_carrier_eV": {"HSE06": 4.44, "DD-r²SCAN": 4.87, "HISS": 4.83, "r²SCAN": 3.82}, "doubts_on_the_cross_section": "The coupling along the line is very weak, as it is where symmetry forbids it, so other vibrations, or a band just past the edge, may carry the capture. In HSE06 and r²SCAN the curves cross close to the minimum at which the coupling was taken, where a coupling that is linear in the move vanishes, so the cross-section may be off tenfold or more, mostly by being too small.", "direct_multiphonon_cross_section_at_300_K_cm²": {"HSE06": 6.8e-24, "DD-r²SCAN": "under 1e-24", "HISS": 3.1e-24, "r²SCAN": 5.4e-23}, "in_HSE06": {"coupling_eV_per_u½Å": 0.0013, "coupling_taken_at": "N_i(-2)", "Sommerfeld_factor_at_300_K": 0.00016, "coefficient_at_300_K_cm³_per_s": 6.3e-17, "cross_section_cm²": {"150 K": "under 1e-24", "450 K": 6.7e-23}, "its_activation_energy_near_300_K_eV": 0.15}}, "hole_capture": {"reaction": "N_i(-3) + h⁺ → N_i(-2)", "centre": "attractive", "energy_released_eV": {"HSE06": 3.06, "DD-r²SCAN": 3.6, "HISS": 3.74, "r²SCAN": 2.35}, "barrier_rests_on_an_extended_curve_in": "HSE06, DD-r²SCAN, HISS and r²SCAN", "Marcus's_barrier_eV": {"HSE06": 0.21, "DD-r²SCAN": 0.39, "HISS": 0.4, "r²SCAN": 0.07}, "emitted_light_eV": {"HSE06": 1.28, "DD-r²SCAN": 1.71, "HISS": 1.75, "r²SCAN": 0.77}, "absorbed_light_that_frees_the_carrier_eV": {"HSE06": 4.92, "DD-r²SCAN": 5.48, "HISS": 5.68, "r²SCAN": 4.07}, "doubts_on_the_cross_section": "The coupling along the line is very weak, as it is where symmetry forbids it, so other vibrations, or a band just past the edge, may carry the capture. An attractive centre often captures much faster through its hydrogen-like states.", "direct_multiphonon_cross_section_at_300_K_cm²": {"HSE06": 2.8e-18, "DD-r²SCAN": 5.6e-21, "HISS": 4.8e-21, "r²SCAN": 6.7e-16}, "its_range_among_the_hybrids_in_decades": 2.8, "in_HSE06": {"coupling_eV_per_u½Å": 0.0012, "coupling_taken_at": "N_i(-2)", "Sommerfeld_factor_at_300_K": 45.0, "coefficient_at_300_K_cm³_per_s": 1.9e-11, "cross_section_cm²": {"150 K": 9.7e-19, "450 K": 8.2e-18}, "its_activation_energy_near_300_K_eV": 0.06}}, "agreement_between_methods": {"the_level_lies": {"in the gap's upper half": "HSE06, DD-r²SCAN, HISS and r²SCAN"}, "the_lower_barrier_on_the_curves_is": {"the electron's": "HSE06, DD-r²SCAN and HISS", "neither, within 0.05 eV or both too high": "r²SCAN"}, "the_electron's_capture_is": {"inverted": "HSE06, DD-r²SCAN, HISS and r²SCAN"}, "the_hole's_capture_is": {"inverted": "HSE06, DD-r²SCAN, HISS and r²SCAN"}, "range_of_λ_among_the_hybrids_as_percent_of_its_mean": 8}, "atoms_in_HSE06": {"orbital_that_takes_the_carrier": "By Löwdin's projections at x = 0.5 and one k-point, which can make like atoms differ, it has 53% on N1 (mostly p), 13% on O1 (mostly p), 7% on O2 (mostly p) and 6% on Hf5 (mostly d), and 1% on the half of the atoms that is furthest from the defect.", "bonds_and_near_distances_that_change_most_Å_from_-2_to_-3": ["Hf5–N1 2.929 → 2.184", "Hf5–O14 2.166 → 2.693", "O1–N1 2.16 → 2.46", "Hf5–O11 2.284 → 2.461", "Hf2–O12 2.402 → 2.558", "O13–Hf5 2.250 → 2.392", "Hf2–O10 2.470 → 2.567"], "columns": "atom | place at x = 0, in Å from the defect's middle | move to x = 1, in Å | moments at x = 0 and 1, in μB | Bader charges likewise", "nearest_atoms": ["O1 | -0.37 -0.55 0.85 | 0.01 0.02 0.00 | 0.16 0.00 | -1.27 -1.34", "N1 | 0.37 0.55 -0.85 | 0.12 0.20 -0.21 | 0.61 0.00 | -1.29 -1.73", "Hf1 | -1.01 1.44 0.44 | 0.09 -0.03 -0.07 | 0.03 0.00 | 2.70 2.69", "Hf2 | 1.54 -0.98 -0.03 | -0.07 0.10 0.00 | 0.02 0.00 | 2.71 2.69", "Hf3 | -0.68 -0.60 -2.29 | 0.03 0.02 0.00 | 0.01 0.00 | 2.71 2.68", "Hf4 | -1.39 -0.64 2.84 | 0.01 0.01 -0.01 | 0.02 0.00 | 2.76 2.76", "O2 | 0.61 0.72 -3.18 | 0.05 -0.33 -0.29 | 0.07 0.00 | -1.32 -1.34", "O3 | -0.49 1.17 2.56 | 0.02 0.00 -0.02 | 0.00 0.00 | -1.35 -1.35", "O4 | 0.76 -2.81 0.59 | 0.00 0.03 0.01 | 0.00 0.00 | -1.35 -1.35", "O5 | -2.22 -2.19 1.57 | 0.01 0.01 0.00 | 0.00 0.00 | -1.40 -1.40", "O6 | -2.73 0.41 1.35 | 0.02 0.00 -0.02 | 0.00 0.00 | -1.41 -1.41", "O7 | 2.96 0.46 -1.28 | 0.06 -0.06 0.06 | 0.02 0.00 | -1.40 -1.40", "O8 | 0.97 -1.79 -1.91 | -0.01 -0.01 0.05 | 0.00 0.00 | -1.36 -1.36", "O9 | -2.26 0.41 -1.28 | 0.04 0.01 0.00 | 0.00 0.00 | -1.41 -1.42", "Hf5 | 2.22 1.89 -2.68 | -0.33 -0.24 0.21 | 0.02 0.00 | 2.77 2.71", "O10 | 2.96 -2.15 1.62 | 0.02 0.01 0.00 | 0.00 0.00 | -1.41 -1.41", "O11 | 3.37 2.97 -1.03 | -0.01 -0.02 0.04 | 0.00 0.00 | -1.41 -1.42", "O12 | 3.34 -2.20 -1.04 | 0.04 -0.03 -0.03 | 0.00 0.00 | -1.42 -1.41", "O13 | 3.33 0.36 -3.90 | 0.01 -0.02 0.04 | 0.00 0.00 | -1.41 -1.41", "O14 | 3.79 3.03 -3.65 | 0.06 0.03 -0.04 | 0.00 0.00 | -1.41 -1.41"]}, "curves_in_HSE06": {"columns": "x | Q in u½Å | the cell's energy in eV above its own minimum, of N_i(-2) | of N_i(-3). Brackets mark a point that the curve leaves out, as one charge's electrons are changing their state there or before it, and a dash one that wasn't obtained.", "points": ["-0.79 | -5.85 | 2.652 | 5.915", "-0.61 | -4.57 | 1.442 | 4.434", "-0.43 | -3.22 | 0.636 | 3.275", "-0.26 | -1.91 | 0.202 | 2.446", "0.00 | 0.00 | 0.000 | 1.570", "0.25 | 1.86 | 0.142 | 0.956", "0.50 | 3.73 | 0.498 | 0.487", "0.75 | 5.59 | 0.987 | 0.146", "1.00 | 7.46 | (1.503) | 0.000", "1.26 | 9.38 | (2.282) | 0.254", "1.38 | 10.30 | (2.883) | 0.641", "1.53 | 11.38 | (3.869) | 1.461", "1.66 | 12.35 | – | 2.671"]}, "host_crystal": {"primitive_cell_Å": ["5.1136 0.0000 -0.0068", "0.0000 5.1816 0.0000", "-0.8647 0.0000 5.2237"], "supercell_matrix": [[-1, 2, -1], [1, 2, 1], [2, -1, -1]], "nearest_image_Å": 12.4, "means_over_directions_in_r²SCAN": {"optical_permittivity": 4.55, "static_permittivity": 17.6, "mean_longitudinal_optical_phonon_meV": 83}, "masses_of_one_band_and_valley_in_HSE06": {"electron": {"density_of_states": 1.6, "harmonic_mean": 1.3}, "hole": {"density_of_states": 3.1, "harmonic_mean": 2.7}}}, "notes_on_the_results": {"notes_with_values_in_HSE06_unless_they_name_another_method": ["N_i(-2) is never the lowest charge (a negative U), by at least 0.72 eV: -1 and -3 are equal at 3.78 eV from the valence band's edge.", "The search for starts, in HSE06 or r²SCAN, met a state well under its own lowest N_i(-3), at this charge or another, in which the host had rearranged further or another defect had formed. That state wasn't taken as a start.", "In HSE06, DD-r²SCAN, HISS and r²SCAN the carrier changes its orbital on the defect between the minima. The curves keep to one orbital, so barriers beyond that change are less sure."]}, "run_times": ["HSE06 relaxation and search for lower electronic states in our DFT code, 3 runs (145 atoms): 32 to 50 s each on one H200.", "HSE06 in our DFT code: both charges' relaxations, the points of both curves, and the searches for lower electronic states (145 atoms): 262 s on one H200.", "HSE06 relaxation of the perfect supercell, and band edges in the primitive cell, in our DFT code (144 atoms): 19 s on one H200.", "HSE06 electron–phonon couplings with the band edges in our DFT code (145 atoms): 146 s on one H200.", "DD-r²SCAN in our DFT code: both charges' relaxations, the points of both curves, and the searches for lower electronic states (145 atoms): 341 s on one H200.", "DD-r²SCAN relaxation of the perfect supercell, and band edges in the primitive cell, in our DFT code (144 atoms): 17 s on one H200.", "HISS in our DFT code: both charges' relaxations, the points of both curves, and the searches for lower electronic states (145 atoms): 393 s on one H200.", "HISS relaxation of the perfect supercell, and band edges in the primitive cell, in our DFT code (144 atoms): 49 s on one H200.", "r²SCAN in our DFT code: both charges' relaxations, the points of both curves, and the searches for lower electronic states (145 atoms): 960 s on 32 vCPUs (Intel Xeon).", "r²SCAN relaxation of the perfect supercell, and band edges in the primitive cell, in our DFT code (144 atoms): 20 s on 32 vCPUs (AMD EPYC)."]}